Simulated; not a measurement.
{"formula": "PtAg2Au", "space_group": "C2/m", "property": "plasma frequency and Fermi velocity", "method": {"name": "r²SCAN", "program": "The DFT code and BoltzTraP2 26.3.1", "known_error": "In our tests on 28 metals, its plasma frequencies missed the measured ones by 13% in the median and were mostly too high, most of all in the magnets Fe and FeSn, at 1.7 and 2.6 times the measured."}, "notes": ["BoltzTraP2 interpolated the bands from 861 irreducible k-points. The sums over the Fermi surface are at 300 K, without spin–orbit coupling. The plasma frequency is Drude's, unscreened. All electrons are taken to have one mean free path λ, which isn't calculated. Correlations that make electrons heavier are left out."], "values": {"plasma_frequency_eV": 6.74, "rms_fermi_velocity_1e5_m_per_s": 9.23, "resistivity_times_mean_free_path_1e-16_ohm_m2": 10.4, "lowest_plasma_frequency_eV": 6.5, "highest_plasma_frequency_eV": 7.12, "resistivity_times_mean_free_path_along_best_axis_1e-16_ohm_m2": 8.39, "resistivity_times_mean_free_path_along_worst_axis_1e-16_ohm_m2": 12.0}, "structure": {"cell": {"a": 9.6, "b": 2.876, "c": 4.909, "beta": 100.36}, "sites": [["Pt", "2a", 0, 0, 0], ["Ag", "4i", 0.2524, 0, 0.7535], ["Au", "2d", 0, 0.5, 0.5]], "relaxed_in": "r²SCAN", "starting_structure": "a calculated one from the Alexandria database"}, "ground_state": {"method": "r²SCAN", "program": "dft", "energy_above_hull_meV_per_atom": 29, "magnetic_order": "none"}, "notes_on_the_results": {"notes": ["The plasma frequency is 7.12 eV along b, 6.60 at 15° from c and 6.50 at 15° from the normal to the bc plane, with a root mean square of 6.74. On their own k-mesh, these sums have 0.34 states per eV and atom at the Fermi level.", "The resistivity times λ is 8.39 × 10⁻¹⁶ Ω m² along b, 11.5 at 12° from c and 12.0 at 12° from the normal to the bc plane, with a harmonic mean of 10.4."]}, "run_times": {"this_property": ["r²SCAN single point with band energies, 2 runs (4 atoms, 640 k-points): 21 s (bands at 282 k-points) and 23 s (bands at 320 k-points) on 4 vCPUs (AMD EPYC).", "r²SCAN single point with band energies (4 atoms, 640 k-points, bands at 861 k-points): 11 s on 16 vCPUs (AMD EPYC).", "BoltzTraP2, band interpolation and Boltzmann transport, 2 runs (4 atoms, 5 bands): 11 s (282 irreducible k-points) and 11 s (861 irreducible k-points) on 4 vCPUs (AMD EPYC).", "Together these used 7.3 vCPU-minutes."]}}